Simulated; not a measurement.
{"formula": "BaSb2Se4", "space_group": "P2_1/c", "property": "doping limits", "method": {"name": "r²SCAN+rVV10 supercells of the charged native defects, at one k-point, corrected for their size, and set against HSE06's band edges", "program": "VASP 6.6.1, with our DFT code for the band edges and the permittivity, and pydefect 0.10.1 for the correction", "known_error": "Where two crystals' limits differed by 0.75 eV or more, the one with the lower value had reached the higher measured carrier density in 26 of 26 p-type pairs, mostly against three oxides, and 36 of 47 n-type ones, and in wide gaps the limits can be too hopeful by 0.7 eV or more."}, "notes": ["A limit is the Fermi level at which the first of these native defects costs nothing, and says nothing of whether a dopant dissolves or is shallow.", "The remaining notes are on the crystal's structure and ground state.", "The gap in r²SCAN+rVV10 is typically 20 to 30% too narrow, by our tests."], "structure": {"cell": {"a": 8.572, "b": 20.863, "c": 12.495, "beta": 132.21}, "sites": [["Ba", "4e", 0.1572, 0.1913, 0.1053], ["Ba", "4e", 0.3378, 0.7039, 0.8951], ["Sb", "4e", 0.0106, 0.5058, 0.3551], ["Sb", "4e", 0.1611, 0.6224, 0.1422], ["Sb", "4e", 0.3773, 0.1108, 0.882], ["Sb", "4e", 0.3956, 0.0347, 0.5936], ["Se", "4e", 0.0168, 0.0362, 0.6654], ["Se", "4e", 0.1906, 0.6454, 0.3595], ["Se", "4e", 0.2017, 0.2172, 0.8564], ["Se", "4e", 0.2321, 0.1553, 0.5717], ["Se", "4e", 0.2343, 0.5879, 0.6787], ["Se", "4e", 0.3174, 0.7301, 0.1461], ["Se", "4e", 0.3643, 0.0584, 0.0695], ["Se", "4e", 0.3978, 0.0758, 0.3967]], "relaxed_in": "r²SCAN+rVV10", "starting_structure": "a measured one from the Crystallography Open Database"}, "values": {"host_band_gap_eV": 1.64, "p_type_limit_above_valence_band_eV": -0.13, "n_type_limit_below_conduction_band_eV": 0.43, "growth_for_these_limits": "the best for each doping"}, "ground_state": {"method": "r²SCAN+rVV10", "program": "our DFT code", "energy_above_hull_meV_per_atom": 0, "magnetic_order": "none"}, "notes_on_the_results": {"notes": ["The limits are from vacancies of Ba, Sb and Se; interstitial Ba, Sb and Se; the antisites Se on Ba, Se on Sb, Ba on Se, Sb on Ba, Ba on Sb and Sb on Se. Of the sites of Sb and Se, only three each were calculated. Net charges are in brackets, with any spin. With its electrons paired, each is taken at its usual charges, or, if it has none, at growing charges of both signs, up to one that is too great for it, and beyond 4 only as far as its ions' full charges lead. Unpaired electrons are tried where one of those states has a level for them. A listed state needn't be the defect's stable one anywhere in the gap, and at a high charge may include carriers that the host traps beside it. The supercell has 112 atoms, and its images lie 12.5 Å apart. There, at one mean-value k-point, away from Γ, VASP relaxed 91 defect structures with PBEsol, and then, with r²SCAN+rVV10, each defect's best at each charge that it held. A relaxation stops, often at its first step in the second functional, once it is predicted to gain under 4 meV more in the first or 8 meV in the second, and that gain is counted. One that runs out of steps may have up to 50 meV left. The size correction (after Kumagai and Oba) uses a static permittivity of 17 to 50 by axis.", "Aligned by the mean electrostatic potential, HSE06's valence-band top lies 0.21 eV below r²SCAN+rVV10's, and its conduction-band bottom 0.16 eV above r²SCAN+rVV10's, whose gap is 1.27 eV with the supercell's settings. These values leave out spin–orbit coupling, which narrows the ground state's gap by 0.07 eV. The chemical potentials are bounded by the crystal's competing phases, calculated in our DFT code with r²SCAN+rVV10 at 0 K. Any lower form of its own formula is ignored.", "p-type limit: −0.13 eV, counted from the valence-band top into the gap, and so inside the band. Only with the Fermi level there would the Se vacancy (2+), Se on Sb (+), Sb on Ba (+) and interstitial Sb (3+) cost nothing. By HSE06's edges that is too near the edge to tell whether p-type doping is hindered. This is in the growth that favours p-type doping most, with chemical potentials, counted from the elements at 0 K, of −5.06 eV for Ba, −0.69 eV for Sb and −0.04 eV for Se.", "In that growth, with the Fermi level at the valence-band top, the formation energies, in the order in which the donors would pin it, are 0.26 eV for the Se vacancy (2+), 0.13 eV for Se on Sb (+), 0.13 eV for Sb on Ba (+), 0.40 eV for interstitial Sb (3+), 1.23 eV for interstitial Sb (5+), 1.35 eV for interstitial Sb (4+, spin 1/2), 1.77 eV for Ba on Se (4+), 0.92 eV for Se on Ba (2+), 1.23 eV for interstitial Sb (2+, spin 1/2), 2.14 eV for Ba on Se (3+, spin 1/2), 0.85 eV for the Se vacancy (+, spin 1/2), 2.05 eV for interstitial Ba (2+), 2.69 eV for Ba on Se (2+), 1.55 eV for Se on Ba (+, spin 1/2), 3.53 eV for interstitial Ba (+, spin 1/2) and 3.83 eV for Ba on Se (+, spin 1/2). Where a defect costs more at a greater charge, by these energies it never takes that charge with the Fermi level in the gap. Around the Se vacancy (2+), its 2 nearest Sb (at first 2.62 to 2.80 Å away) move by 0.1 to 0.5 Å outwards.", "n-type limit: 0.43 eV, counted from the conduction-band bottom into the gap. With the Fermi level there, the Sb vacancy (3−) and Ba on Sb (−) cost nothing. This is in the growth that favours n-type doping most, with chemical potentials, counted from the elements at 0 K, of −4.53 eV for Ba, 0.00 eV for Sb and −0.52 eV for Se, in equilibrium with elemental Sb.", "In that growth, with the Fermi level at the conduction-band bottom, the formation energies, in the order in which the acceptors would pin it, are −1.29 eV for the Sb vacancy (3−), −0.43 eV for Ba on Sb (−), −0.84 eV for the Ba vacancy (2−), −0.01 eV for Se on Ba (4−), 0.04 eV for the Sb vacancy (2−, spin 1/2), 0.09 eV for Se on Ba (2−), 0.48 eV for Se on Ba (3−, spin 1/2), 0.38 eV for interstitial Se (2−), 0.29 eV for Sb on Se (−), 1.03 eV for the Se vacancy (2−), 1.17 eV for the Se vacancy (−, spin 1/2), 1.17 eV for interstitial Se (−, spin 1/2) and 1.61 eV for Se on Ba (−, spin 1/2). Where a defect costs more at a greater charge, by these energies it never takes that charge with the Fermi level in the gap. For Ba on Se (2−) and Ba on Se (4−) there is only a rough estimate from PBEsol, by which each would pin the Fermi level later. Around the Sb vacancy (3−), its 5 nearest Se (at first 2.62 to 3.13 Å away) move by up to 0.3 Å outwards and 0.3 Å inwards.", "Se on Ba (4+), Se on Ba (3+), Sb on Ba (3+) and Sb on Ba (2+) are left out, since each doesn't hold that charge here, and takes electrons from the valence band or from distant atoms. Whether a defect holds a charge was tested only in PBEsol or r²SCAN, so a state that is left out might be held with the Fermi level between r²SCAN's band edge and HSE06's. The p-type limit lies beyond r²SCAN's own band edge, so such a state could pin the Fermi level sooner. A hole or an electron in a wide orbital that is made of a band's own states is taken to move with that band's edge from r²SCAN to HSE06. The formation energies above include that change, which is 0.16 eV for interstitial Ba (+, spin 1/2), 0.21 eV for Se on Ba (+, spin 1/2), 0.32 eV for the Se vacancy (2−), 0.16 eV for the Se vacancy (−, spin 1/2), 0.21 eV for the Sb vacancy (2−, spin 1/2) and 0.21 eV for Se on Ba (−, spin 1/2)."]}, "run_times": {"this_property": ["Our DFT code, r²SCAN single point, 2 runs (56 atoms): 21 s (8 k-points) and 43 s (24 k-points) on 16 vCPUs (AMD EPYC).", "Our DFT code, r²SCAN single point with band energies, 6 runs (56 atoms, 8 k-points): from 32 s (bands at 11 k-points) to 1.9 min (bands at 53 k-points) on 16 vCPUs (AMD EPYC), summing to 7.0 min.", "Our DFT code, r²SCAN single point with band energies (56 atoms, 16 k-points, bands at 4 k-points): 3.2 min on 4 vCPUs (Intel Xeon).", "Our DFT code, HSE06 single point with band energies (56 atoms, 4 k-points, bands at 3 k-points): 95 min on 32 vCPUs (Intel Xeon).", "Our DFT code, r²SCAN DFPT Γ-point phonons, permittivity and Born charges with their ground state (56 atoms, 12 k-points, further k-points of its own for the field's response): 17 min on 16 vCPUs (AMD EPYC).", "Our DFT code, r²SCAN DFPT Γ-point phonons with their ground state (56 atoms, 36 k-points): 32 s on one H100 GPU.", "pydefect, finite-size charge corrections, 120 runs: 2 to 5 s each on 4 vCPUs (AMD EPYC), summing to 5.6 min.", "Its runs, timed or not, include those on the perfect crystal, and any on an element, but not those behind its hull of competing phases."]}}